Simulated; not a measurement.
{"formula": "Nb2Pt3S8", "space_group": "Pbam", "property": "relaxed structure and formation energy", "method": {"name": "r²SCAN", "program": "dft", "known_error": "On compounds other than oxides and halides in our tests, it missed measured formation enthalpies by 0.06 eV per atom and volumes by 1.6% on average. Its competing phases and elements may have used any of our builds. Put on one zero, their energies agreed within 0.13 meV per atom in nine of ten, but about one magnetic run in fifty ended in another state."}, "notes": ["A learned potential took the relaxation's first steps, and DFT finished it. No distortion of lower symmetry was looked for, except any that an order of spins or orbitals brings, so the crystal may be unstable against one.", "The values with spin–orbit coupling rest on a further run, with no atom moved. All the others leave it out.", "The hull is built from a list of measured and predicted phases of these elements, in the same method. Most of those were relaxed by a learned potential and then loosely by DFT, which in a few left the potential's cell as it was.", "In our tests the cohesive energies of 22 transition metals missed by 0.4 eV per atom on average, and a compound carries its elements' errors in proportion.", "A label such as Pt1 counts that element's sites, in the structure's order.", "The formation energy is relative to fcc Pt, bcc Nb and orthorhombic S₈.", "Our list of phases has no other structure of this formula, so none was compared."], "caution": "Some of these results are doubtful; see the notes after them.", "structure": {"cell": {"a": 10.62, "b": 14.566, "c": 3.471}, "sites": [["Pt", "2a", 0, 0, 0], ["Pt", "4g", 0.1421, 0.2741, 0], ["Nb", "4h", 0.197, 0.8761, 0.5], ["S", "4g", 0.0301, 0.8419, 0], ["S", "4g", 0.2201, 0.999, 0], ["S", "4h", 0.0716, 0.371, 0.5], ["S", "4h", 0.2362, 0.7098, 0.5]], "relaxed_in": "r²SCAN", "before_relaxation": {"source": "a guess, made by putting other elements into another crystal's structure, and relaxing or resizing it with learned potentials", "space_group": "Pbam", "cell": {"a": 10.627, "b": 14.647, "c": 3.467}, "sites": [["Pt", "2a", 0, 0, 0], ["Pt", "4g", 0.1462, 0.2718, 0], ["Nb", "4h", 0.1934, 0.8746, 0.5], ["S", "4g", 0.0273, 0.8425, 0], ["S", "4g", 0.2196, 0.9965, 0], ["S", "4h", 0.0736, 0.3668, 0.5], ["S", "4h", 0.2333, 0.7076, 0.5]]}}, "values": {"formation_energy_eV_per_atom": -0.875, "energy_above_hull_meV_per_atom": 0, "cohesive_energy_eV_per_atom": 4.99, "band_gap_eV": 0.61, "gap_is_direct": false, "least_direct_gap_eV": 0.8, "density_g_per_cm3": 6.36, "volume_Å3_per_atom": 20.65, "magnetic_order": "none", "formation_energy_with_spin_orbit_eV_per_atom": -0.869, "band_gap_with_spin_orbit_eV": 0.55, "least_direct_gap_with_spin_orbit_eV": 0.75, "dimensions_of_bonding": 3, "is_polar": false, "nearest_neighbours_Å": {"Pt–S": 2.32, "Nb–S": 2.46}, "neighbours": {"Pt1": "4 S (2 at 2.32 and 2 at 2.34 Å) and 4 Nb at 3.26 Å [PtS₄ square, angles 82 to 98°]", "Pt2": "5 S (4 at 2.36 and 1 at 2.49 Å) and 2 Nb at 2.85 Å", "Nb": "6 S (2 at 2.46, 2 at 2.50 and 2 at 2.53 Å) and 4 Pt (2 at 2.85 and 2 at 3.26 Å) [NbS₆ trigonal prism]", "S1": "2 Pt at 2.32 and 2.49 Å and 2 Nb at 2.53 Å", "S2": "1 Pt at 2.34 Å and 2 Nb at 2.50 Å", "S3 and S4": "2 Pt at 2.36 Å and 1 Nb at 2.46 Å"}, "shortest_distances_of_other_pairs_Å": {"Pt–Pt": 3.47, "Nb–Nb": 3.47}, "lowest_mixture_of_other_formulas": [{"formula": "Nb2PtS6", "space_group": "C2/m", "share_of_atoms": 0.692, "formation_energy_eV_per_atom": -0.979, "structure_is_by_analogy": true}, {"formula": "PtS", "space_group": "P4_2/mmc", "share_of_atoms": 0.308, "formation_energy_eV_per_atom": -0.546, "structure_is_from": "the Materials Project"}], "energy_above_that_mixture_meV_per_atom": -30}, "notes_on_the_results": {"notes": ["With a gap as narrow as this crystal's, r²SCAN can put the wrong valley lowest, as it does in Ge.", "Through its 4 S, Pt1 shares edges with 4 Nb, and corners with 2 Pt (Pt–S–Pt 125°). Through its 5 S, Pt2 shares edges with 2 Pt and 2 Nb, and corners with 1 Pt (Pt–S–Pt 125°) and 2 Nb. Through its 6 S, Nb shares edges with 4 Pt and 2 Nb, and corners with 2 Pt.", "The relaxed crystal is itself among the listed phases, one built by analogy with a form of Ta₂Pt₃S₈.", "No moments survive from a start with parallel spins.", "The band gap is indirect, from a point near k = (0.11, 0, 0) to the zone-boundary point k = (0, 0, 0.5). The least direct gap lies at Γ. Here k is in the reciprocal axes of the conventional cell.", "At its size, the gap in r²SCAN is typically 20 to 40% too narrow, by our tests, and can be under half the real one."]}, "run_times": {"relaxation_and_ground_state": ["The learned potential PET-MAD, first guess at the structure, which DFT may not use (26 atoms): 12 s on 4 vCPUs (Intel Xeon).", "r²SCAN single point, 2 runs (26 atoms): 21 s (24 k-points) and 26 s (20 k-points, spin-polarised) on 4 vCPUs (AMD EPYC).", "r²SCAN single point, 2 runs (26 atoms): 11 s (84 k-points) and 19 s (80 k-points) on 16 vCPUs (AMD EPYC).", "r²SCAN relaxation (26 atoms, 42 k-points, 7 steps): 21 s on 16 vCPUs (AMD EPYC).", "r²SCAN single point with band energies, 3 runs (26 atoms, 60 k-points): from 11 s (bands at 7 k-points) to 46 s (bands at 78 k-points) on 16 vCPUs (AMD EPYC), summing to 72 s.", "r²SCAN+SOC single point with band energies (26 atoms, 24 k-points, bands at 13 k-points): 32 s on 16 vCPUs (AMD EPYC).", "Together these used 45 vCPU-minutes."]}}